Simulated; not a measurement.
{"formula": "CaPdPtGa2", "space_group": "I-4m2", "property": "Bader charges", "method": {"name": "r²SCAN, with Bader's analysis of the density", "program": "our DFT code", "known_error": "In our tests on over 100 crystals, our DFT code's and VASP's mean charges of an element differed by 0.01 e in the median, and by about 0.3 e at most, in perchlorates, where our DFT code's match a calculation with all the electrons."}, "notes": ["A Bader charge is not an oxidation state: in a salt it's usually smaller, and in an alloy it also counts how the atoms share the space.", "Our own script averages the atoms' charges, and gives any maximum of the density on a bond between two like atoms of a non-metal or metalloid to those atoms.", "Electrons between the atoms, as in an electride, count as an atom's unless the density has a maximum there.", "The values leave out spin–orbit coupling."], "structure": {"cell": {"a": 4.184, "c": 10.626}, "sites": [["Ca", "2a", 0, 0, 0], ["Pd", "2c", 0, 0.5, 0.25], ["Pt", "2d", 0, 0.5, 0.75], ["Ga", "4e", 0, 0, 0.3795]], "relaxed_in": "r²SCAN", "starting_structure": "a calculated one from the Alexandria database"}, "values": {"mean_charges_e": {"Ca": 1.44, "Pd": -0.59, "Pt": -1.1, "Ga": 0.12}, "mean_basin_volumes_Å3": {"Ca": 13.9, "Pd": 20.4, "Pt": 24.3, "Ga": 17.2}}, "ground_state": {"method": "r²SCAN", "program": "our DFT code", "energy_above_hull_meV_per_atom": 57, "magnetic_order": "none"}, "notes_on_the_results": {"notes": ["The remaining notes are on the crystal's structure and ground state.", "The crystal lies 57 meV per atom above another structure of this formula, one from OQMD in space group P4/nmm."]}, "run_times": {"this_property": ["Our DFT code, r²SCAN single point with Bader charges (5 atoms, 972 k-points): 16 s on 4 vCPUs (Intel Xeon)."]}}